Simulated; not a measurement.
{"formula": "Ba2P2O7", "space_group": "Pnma", "property": "infrared spectrum", "method": {"name": "r²SCAN, from the harmonic vibrations at Γ and the Born charges", "program": "dft", "known_error": "In our tests of r²SCAN on 200 measured infrared and Raman lines of 41 crystals, half of the frequencies were within 1.6% and nine in ten within 7%, soft ones worst, but no intensity was compared with a measurement."}, "notes": ["By symmetry, the optical modes are 20Ag + 13B1g + 20B2g + 13B3g, seen in Raman spectra alone; 19B1u + 12B2u + 19B3u, seen in infrared spectra alone; and 13Au, seen in neither.", "Only a few kinds of bond are examined in naming a mode's motion, so it may also stretch others.", "The lines are at their harmonic, transverse frequencies. Stability away from Γ wasn't calculated. Intensities are areas, averaged over directions and for a mole of the formula as it's written. A relative one has the largest as 100, and is null where symmetry forbids the line. Brackets give the direction of the field that is absorbed. Only the main shares of the kinetic energy are given.", "The remaining notes are on the crystal's structure and ground state.", "The gap in r²SCAN is typically 20 to 30% too narrow, by our tests."], "caution": "The crystal's structure or ground state is in some doubt; see the notes after the results.", "structure": {"cell": {"a": 9.314, "b": 5.622, "c": 13.87}, "sites": [["Ba", "4c", 0.1389, 0.25, 0.0826], ["Ba", "4c", 0.1582, 0.25, 0.7545], ["P", "4c", 0.0472, 0.25, 0.3147], ["P", "4c", 0.2814, 0.25, 0.4569], ["O", "4c", 0.1173, 0.25, 0.4213], ["O", "4c", 0.2736, 0.25, 0.5666], ["O", "4c", 0.3865, 0.25, 0.1687], ["O", "8d", 0.0963, 0.0258, 0.2623], ["O", "8d", 0.1443, 0.5266, 0.919]], "relaxed_in": "r²SCAN", "starting_structure": "a measured one from the Crystallography Open Database"}, "values": {"infrared_active_lines": 50, "strongest_line_cm-1": 1084, "its_intensity_km_per_mol": 1403, "total_intensity_km_per_mol": 6786, "highest_polar_longitudinal_frequency_cm-1": 1173, "lines": [{"frequency_cm-1": 49, "symmetry": "Ag", "relative_intensity": null, "raman_active": true, "kinetic_energy": "Ba 75%, O 16%"}, {"frequency_cm-1": 53, "symmetry": "Au", "relative_intensity": null, "raman_active": false, "kinetic_energy": "Ba 59%, O 31%"}, {"frequency_cm-1": 63, "symmetry": "B1g", "relative_intensity": null, "raman_active": true, "kinetic_energy": "Ba 71%, O 19%"}, {"frequency_cm-1": 64, "symmetry": "Ag", "relative_intensity": null, "raman_active": true, "kinetic_energy": "Ba 72%, O 17%"}, {"frequency_cm-1": 70, "symmetry": "B1u (∥ c)", "relative_intensity": 0, "raman_active": false, "kinetic_energy": "Ba 59%, O 26%, P 15%"}, {"frequency_cm-1": 71, "symmetry": "B3g", "relative_intensity": null, "raman_active": true, "kinetic_energy": "Ba 77%, O 15%"}, {"frequency_cm-1": 77, "symmetry": "B3u (∥ a)", "relative_intensity": 0, "raman_active": false, "kinetic_energy": "Ba 94%"}, {"frequency_cm-1": 80, "symmetry": "B1g", "relative_intensity": null, "raman_active": true, "kinetic_energy": "Ba 66%, O 22%"}, {"frequency_cm-1": 81, "symmetry": "Ag", "relative_intensity": null, "raman_active": true, "kinetic_energy": "Ba 80%"}, {"frequency_cm-1": 83, "symmetry": "Au", "relative_intensity": null, "raman_active": false, "kinetic_energy": "Ba 80%, O 18%"}, {"frequency_cm-1": 85, "symmetry": "B2g", "relative_intensity": null, "raman_active": true, "kinetic_energy": "Ba 90%"}, {"frequency_cm-1": 85, "symmetry": "B3g", "relative_intensity": null, "raman_active": true, "kinetic_energy": "Ba 55%, O 40%"}, {"frequency_cm-1": 89, "symmetry": "B2u (∥ b)", "relative_intensity": 1, "raman_active": false, "kinetic_energy": "Ba 64%, O 28%"}, {"frequency_cm-1": 92, "symmetry": "B2g", "relative_intensity": null, "raman_active": true, "kinetic_energy": "Ba 65%, O 26%"}, {"frequency_cm-1": 97, "symmetry": "B2g", "relative_intensity": null, "raman_active": true, "kinetic_energy": "Ba 78%"}, {"frequency_cm-1": 98, "symmetry": "Au", "relative_intensity": null, "raman_active": false, "kinetic_energy": "O 58%, Ba 29%"}, {"frequency_cm-1": 99, "symmetry": "B3u (∥ a)", "relative_intensity": 1, "raman_active": false, "kinetic_energy": "Ba 83%"}, {"frequency_cm-1": 102, "symmetry": "B3g", "relative_intensity": null, "raman_active": true, "kinetic_energy": "O 50%, Ba 37%"}, {"frequency_cm-1": 108, "symmetry": "B2u (∥ b)", "relative_intensity": 8, "raman_active": false, "kinetic_energy": "O 49%, Ba 44%"}, {"frequency_cm-1": 109, "symmetry": "Ag", "relative_intensity": null, "raman_active": true, "kinetic_energy": "Ba 48%, O 34%, P 18%"}, {"frequency_cm-1": 110, "symmetry": "B1u (∥ c)", "relative_intensity": 0, "raman_active": false, "kinetic_energy": "Ba 94%"}, {"frequency_cm-1": 111, "symmetry": "B1g", "relative_intensity": null, "raman_active": true, "kinetic_energy": "O 64%, Ba 21%", "motion": "turns P₂O₇ groups"}, {"frequency_cm-1": 111, "symmetry": "B3u (∥ a)", "relative_intensity": 0, "raman_active": false, "kinetic_energy": "Ba 86%"}, {"frequency_cm-1": 114, "symmetry": "B1u (∥ c)", "relative_intensity": 1, "raman_active": false, "kinetic_energy": "Ba 87%"}, {"frequency_cm-1": 119, "symmetry": "B2g", "relative_intensity": null, "raman_active": true, "kinetic_energy": "Ba 77%, O 16%"}, {"frequency_cm-1": 120, "symmetry": "B3g", "relative_intensity": null, "raman_active": true, "kinetic_energy": "O 89%"}, {"frequency_cm-1": 130, "symmetry": "Ag", "relative_intensity": null, "raman_active": true, "kinetic_energy": "Ba 71%, O 24%"}, {"frequency_cm-1": 131, "symmetry": "B3u (∥ a)", "relative_intensity": 4, "raman_active": false, "kinetic_energy": "O 50%, Ba 29%, P 21%"}, {"frequency_cm-1": 132, "symmetry": "B2g", "relative_intensity": null, "raman_active": true, "kinetic_energy": "O 46%, Ba 33%, P 22%"}, {"frequency_cm-1": 136, "symmetry": "Au", "relative_intensity": null, "raman_active": false, "kinetic_energy": "O 89%", "motion": "bends P₂O₇ groups"}, {"frequency_cm-1": 141, "symmetry": "B1u (∥ c)", "relative_intensity": 0, "raman_active": false, "kinetic_energy": "O 45%, Ba 39%, P 16%"}, {"frequency_cm-1": 141, "symmetry": "B1g", "relative_intensity": null, "raman_active": true, "kinetic_energy": "O 63%, Ba 23%"}, {"frequency_cm-1": 141, "symmetry": "B2u (∥ b)", "relative_intensity": 2, "raman_active": false, "kinetic_energy": "O 70%, P 19%", "motion": "turns P₂O₇ groups"}, {"frequency_cm-1": 145, "symmetry": "Au", "relative_intensity": null, "raman_active": false, "kinetic_energy": "O 71%, Ba 17%"}, {"frequency_cm-1": 150, "symmetry": "B3g", "relative_intensity": null, "raman_active": true, "kinetic_energy": "O 69%, Ba 16%"}, {"frequency_cm-1": 152, "symmetry": "B2u (∥ b)", "relative_intensity": 10, "raman_active": false, "kinetic_energy": "O 91%", "motion": "bends P₂O₇ groups"}, {"frequency_cm-1": 154, "symmetry": "Au", "relative_intensity": null, "raman_active": false, "kinetic_energy": "O 83%", "motion": "turns P₂O₇ groups"}, {"frequency_cm-1": 155, "symmetry": "B1g", "relative_intensity": null, "raman_active": true, "kinetic_energy": "O 91%", "motion": "bends P₂O₇ groups"}, {"frequency_cm-1": 155, "symmetry": "Ag", "relative_intensity": null, "raman_active": true, "kinetic_energy": "O 48%, Ba 28%, P 23%", "motion": "shifts P₂O₇ groups"}, {"frequency_cm-1": 156, "symmetry": "B3g", "relative_intensity": null, "raman_active": true, "kinetic_energy": "O 82%"}, {"frequency_cm-1": 161, "symmetry": "B1u (∥ c)", "relative_intensity": 15, "raman_active": false, "kinetic_energy": "Ba 48%, O 36%, P 16%"}, {"frequency_cm-1": 161, "symmetry": "B1g", "relative_intensity": null, "raman_active": true, "kinetic_energy": "O 88%"}, {"frequency_cm-1": 164, "symmetry": "B3u (∥ a)", "relative_intensity": 6, "raman_active": false, "kinetic_energy": "O 52%, P 28%, Ba 20%", "motion": "shifts P₂O₇ groups"}, {"frequency_cm-1": 165, "symmetry": "B2g", "relative_intensity": null, "raman_active": true, "kinetic_energy": "O 51%, P 30%, Ba 19%", "motion": "shifts P₂O₇ groups"}, {"frequency_cm-1": 169, "symmetry": "B2u (∥ b)", "relative_intensity": 4, "raman_active": false, "kinetic_energy": "O 85%"}, {"frequency_cm-1": 178, "symmetry": "Ag", "relative_intensity": null, "raman_active": true, "kinetic_energy": "O 58%, Ba 22%, P 20%"}, {"frequency_cm-1": 179, "symmetry": "B1u (∥ c)", "relative_intensity": 2, "raman_active": false, "kinetic_energy": "O 76%, P 18%"}, {"frequency_cm-1": 180, "symmetry": "Au", "relative_intensity": null, "raman_active": false, "kinetic_energy": "O 93%", "motion": "bends P₂O₇ groups"}, {"frequency_cm-1": 182, "symmetry": "B2u (∥ b)", "relative_intensity": 0, "raman_active": false, "kinetic_energy": "O 97%", "motion": "bends P₂O₇ groups"}, {"frequency_cm-1": 183, "symmetry": "B3u (∥ a)", "relative_intensity": 8, "raman_active": false, "kinetic_energy": "O 65%, P 23%", "motion": "turns P₂O₇ groups"}, {"frequency_cm-1": 186, "symmetry": "B1g", "relative_intensity": null, "raman_active": true, "kinetic_energy": "O 96%", "motion": "turns P₂O₇ groups"}, {"frequency_cm-1": 192, "symmetry": "B3g", "relative_intensity": null, "raman_active": true, "kinetic_energy": "O 98%", "motion": "bends P₂O₇ groups"}, {"frequency_cm-1": 193, "symmetry": "B2g", "relative_intensity": null, "raman_active": true, "kinetic_energy": "O 53%, Ba 34%"}, {"frequency_cm-1": 204, "symmetry": "B1u (∥ c)", "relative_intensity": 3, "raman_active": false, "kinetic_energy": "O 84%", "motion": "bends P₂O₇ groups"}, {"frequency_cm-1": 208, "symmetry": "Ag", "relative_intensity": null, "raman_active": true, "kinetic_energy": "O 88%", "motion": "bends P₂O₇ groups"}, {"frequency_cm-1": 219, "symmetry": "B2g", "relative_intensity": null, "raman_active": true, "kinetic_energy": "O 84%", "motion": "bends P₂O₇ groups"}, {"frequency_cm-1": 223, "symmetry": "B3u (∥ a)", "relative_intensity": 3, "raman_active": false, "kinetic_energy": "O 78%", "motion": "bends P₂O₇ groups"}, {"frequency_cm-1": 312, "symmetry": "B2u (∥ b)", "relative_intensity": 0, "raman_active": false, "kinetic_energy": "O 93%", "motion": "bends P₂O₇ groups"}, {"frequency_cm-1": 312, "symmetry": "B3u (∥ a)", "relative_intensity": 0, "raman_active": false, "kinetic_energy": "O 90%", "motion": "bends P₂O₇ groups"}, {"frequency_cm-1": 312, "symmetry": "Ag", "relative_intensity": null, "raman_active": true, "kinetic_energy": "O 90%", "motion": "bends P₂O₇ groups"}, {"frequency_cm-1": 313, "symmetry": "Au", "relative_intensity": null, "raman_active": false, "kinetic_energy": "O 93%", "motion": "bends P₂O₇ groups"}, {"frequency_cm-1": 315, "symmetry": "B3g", "relative_intensity": null, "raman_active": true, "kinetic_energy": "O 93%", "motion": "bends P₂O₇ groups"}, {"frequency_cm-1": 317, "symmetry": "B1g", "relative_intensity": null, "raman_active": true, "kinetic_energy": "O 93%", "motion": "bends P₂O₇ groups"}, {"frequency_cm-1": 319, "symmetry": "B2g", "relative_intensity": null, "raman_active": true, "kinetic_energy": "O 87%", "motion": "bends P₂O₇ groups"}, {"frequency_cm-1": 321, "symmetry": "B3u (∥ a)", "relative_intensity": 0, "raman_active": false, "kinetic_energy": "O 85%", "motion": "bends P₂O₇ groups"}, {"frequency_cm-1": 327, "symmetry": "Ag", "relative_intensity": null, "raman_active": true, "kinetic_energy": "O 86%", "motion": "bends P₂O₇ groups"}, {"frequency_cm-1": 327, "symmetry": "B1u (∥ c)", "relative_intensity": 0, "raman_active": false, "kinetic_energy": "O 83%, P 17%", "motion": "bends P₂O₇ groups"}, {"frequency_cm-1": 335, "symmetry": "B1u (∥ c)", "relative_intensity": 0, "raman_active": false, "kinetic_energy": "O 84%, P 16%", "motion": "bends P₂O₇ groups"}, {"frequency_cm-1": 339, "symmetry": "B2g", "relative_intensity": null, "raman_active": true, "kinetic_energy": "O 80%, P 19%", "motion": "bends P₂O₇ groups"}, {"frequency_cm-1": 424, "symmetry": "B2u (∥ b)", "relative_intensity": 1, "raman_active": false, "kinetic_energy": "O 99%", "motion": "bends P₂O₇ groups"}, {"frequency_cm-1": 425, "symmetry": "Au", "relative_intensity": null, "raman_active": false, "kinetic_energy": "O 99%", "motion": "bends P₂O₇ groups"}, {"frequency_cm-1": 428, "symmetry": "B1g", "relative_intensity": null, "raman_active": true, "kinetic_energy": "O 100%", "motion": "bends P₂O₇ groups"}, {"frequency_cm-1": 429, "symmetry": "B3g", "relative_intensity": null, "raman_active": true, "kinetic_energy": "O 100%", "motion": "bends P₂O₇ groups"}, {"frequency_cm-1": 466, "symmetry": "B1u (∥ c)", "relative_intensity": 5, "raman_active": false, "kinetic_energy": "O 95%", "motion": "bends P₂O₇ groups"}, {"frequency_cm-1": 470, "symmetry": "Ag", "relative_intensity": null, "raman_active": true, "kinetic_energy": "O 95%", "motion": "bends P₂O₇ groups"}, {"frequency_cm-1": 471, "symmetry": "B2g", "relative_intensity": null, "raman_active": true, "kinetic_energy": "O 96%", "motion": "bends P₂O₇ groups"}, {"frequency_cm-1": 481, "symmetry": "B3u (∥ a)", "relative_intensity": 5, "raman_active": false, "kinetic_energy": "O 94%", "motion": "bends P₂O₇ groups"}, {"frequency_cm-1": 518, "symmetry": "B2g", "relative_intensity": null, "raman_active": true, "kinetic_energy": "O 77%, P 22%", "motion": "bends P₂O₇ groups"}, {"frequency_cm-1": 519, "symmetry": "B1g", "relative_intensity": null, "raman_active": true, "kinetic_energy": "O 75%, P 25%", "motion": "bends P₂O₇ groups"}, {"frequency_cm-1": 519, "symmetry": "B3g", "relative_intensity": null, "raman_active": true, "kinetic_energy": "O 75%, P 25%", "motion": "bends P₂O₇ groups"}, {"frequency_cm-1": 521, "symmetry": "Au", "relative_intensity": null, "raman_active": false, "kinetic_energy": "O 76%, P 24%", "motion": "bends P₂O₇ groups"}, {"frequency_cm-1": 522, "symmetry": "B2u (∥ b)", "relative_intensity": 0, "raman_active": false, "kinetic_energy": "O 76%, P 24%", "motion": "bends P₂O₇ groups"}, {"frequency_cm-1": 525, "symmetry": "B3u (∥ a)", "relative_intensity": 0, "raman_active": false, "kinetic_energy": "O 72%, P 28%", "motion": "bends P₂O₇ groups"}, {"frequency_cm-1": 525, "symmetry": "B1u (∥ c)", "relative_intensity": 12, "raman_active": false, "kinetic_energy": "O 76%, P 24%", "motion": "bends P₂O₇ groups"}, {"frequency_cm-1": 525, "symmetry": "Ag", "relative_intensity": null, "raman_active": true, "kinetic_energy": "O 74%, P 26%", "motion": "bends P₂O₇ groups"}, {"frequency_cm-1": 538, "symmetry": "Ag", "relative_intensity": null, "raman_active": true, "kinetic_energy": "O 60%, P 39%", "motion": "bends P₂O₇ groups"}, {"frequency_cm-1": 540, "symmetry": "B3u (∥ a)", "relative_intensity": 22, "raman_active": false, "kinetic_energy": "O 65%, P 34%", "motion": "bends P₂O₇ groups"}, {"frequency_cm-1": 541, "symmetry": "B1u (∥ c)", "relative_intensity": 9, "raman_active": false, "kinetic_energy": "O 63%, P 36%", "motion": "bends P₂O₇ groups"}, {"frequency_cm-1": 551, "symmetry": "Au", "relative_intensity": null, "raman_active": false, "kinetic_energy": "O 78%, P 22%", "motion": "bends P₂O₇ groups"}, {"frequency_cm-1": 552, "symmetry": "B2u (∥ b)", "relative_intensity": 12, "raman_active": false, "kinetic_energy": "O 78%, P 22%", "motion": "bends P₂O₇ groups"}, {"frequency_cm-1": 554, "symmetry": "B3g", "relative_intensity": null, "raman_active": true, "kinetic_energy": "O 78%, P 22%", "motion": "bends P₂O₇ groups"}, {"frequency_cm-1": 556, "symmetry": "B1g", "relative_intensity": null, "raman_active": true, "kinetic_energy": "O 78%, P 21%", "motion": "bends P₂O₇ groups"}, {"frequency_cm-1": 570, "symmetry": "B2g", "relative_intensity": null, "raman_active": true, "kinetic_energy": "O 65%, P 34%", "motion": "bends P₂O₇ groups"}, {"frequency_cm-1": 591, "symmetry": "Ag", "relative_intensity": null, "raman_active": true, "kinetic_energy": "O 79%, P 21%", "motion": "bends P₂O₇ groups"}, {"frequency_cm-1": 594, "symmetry": "B3u (∥ a)", "relative_intensity": 0, "raman_active": false, "kinetic_energy": "O 79%, P 21%", "motion": "bends P₂O₇ groups"}, {"frequency_cm-1": 602, "symmetry": "B2g", "relative_intensity": null, "raman_active": true, "kinetic_energy": "O 82%, P 18%", "motion": "bends P₂O₇ groups"}, {"frequency_cm-1": 602, "symmetry": "B1u (∥ c)", "relative_intensity": 0, "raman_active": false, "kinetic_energy": "O 82%, P 17%", "motion": "bends P₂O₇ groups"}, {"frequency_cm-1": 728, "symmetry": "B1u (∥ c)", "relative_intensity": 4, "raman_active": false, "kinetic_energy": "P 52%, O 48%", "motion": "stretches P–O symmetrically"}, {"frequency_cm-1": 729, "symmetry": "B3u (∥ a)", "relative_intensity": 2, "raman_active": false, "kinetic_energy": "P 50%, O 50%", "motion": "stretches P–O symmetrically"}, {"frequency_cm-1": 739, "symmetry": "B2g", "relative_intensity": null, "raman_active": true, "kinetic_energy": "O 53%, P 47%", "motion": "stretches P–O symmetrically"}, {"frequency_cm-1": 741, "symmetry": "Ag", "relative_intensity": null, "raman_active": true, "kinetic_energy": "O 53%, P 46%", "motion": "stretches P–O symmetrically"}, {"frequency_cm-1": 935, "symmetry": "Ag", "relative_intensity": null, "raman_active": true, "kinetic_energy": "O 77%, P 23%", "motion": "stretches P–O"}, {"frequency_cm-1": 940, "symmetry": "B1u (∥ c)", "relative_intensity": 46, "raman_active": false, "kinetic_energy": "O 77%, P 23%", "motion": "stretches P–O"}, {"frequency_cm-1": 953, "symmetry": "B3u (∥ a)", "relative_intensity": 52, "raman_active": false, "kinetic_energy": "O 77%, P 23%", "motion": "stretches P–O"}, {"frequency_cm-1": 953, "symmetry": "B2g", "relative_intensity": null, "raman_active": true, "kinetic_energy": "O 76%, P 24%", "motion": "stretches P–O"}, {"frequency_cm-1": 986, "symmetry": "Ag", "relative_intensity": null, "raman_active": true, "kinetic_energy": "O 99%", "motion": "stretches P–O"}, {"frequency_cm-1": 988, "symmetry": "B1u (∥ c)", "relative_intensity": 5, "raman_active": false, "kinetic_energy": "O 98%", "motion": "stretches P–O"}, {"frequency_cm-1": 988, "symmetry": "B2g", "relative_intensity": null, "raman_active": true, "kinetic_energy": "O 97%", "motion": "stretches P–O"}, {"frequency_cm-1": 989, "symmetry": "B3u (∥ a)", "relative_intensity": 8, "raman_active": false, "kinetic_energy": "O 98%", "motion": "stretches P–O"}, {"frequency_cm-1": 1031, "symmetry": "B3u (∥ a)", "relative_intensity": 3, "raman_active": false, "kinetic_energy": "O 77%, P 23%", "motion": "stretches P–O symmetrically"}, {"frequency_cm-1": 1032, "symmetry": "B1u (∥ c)", "relative_intensity": 2, "raman_active": false, "kinetic_energy": "O 78%, P 22%", "motion": "stretches P–O symmetrically"}, {"frequency_cm-1": 1042, "symmetry": "B2g", "relative_intensity": null, "raman_active": true, "kinetic_energy": "O 75%, P 25%", "motion": "stretches P–O symmetrically"}, {"frequency_cm-1": 1043, "symmetry": "Ag", "relative_intensity": null, "raman_active": true, "kinetic_energy": "O 75%, P 25%", "motion": "stretches P–O symmetrically"}, {"frequency_cm-1": 1066, "symmetry": "B2u (∥ b)", "relative_intensity": 8, "raman_active": false, "kinetic_energy": "O 56%, P 44%", "motion": "stretches P–O antisymmetrically"}, {"frequency_cm-1": 1070, "symmetry": "Au", "relative_intensity": null, "raman_active": false, "kinetic_energy": "O 55%, P 45%", "motion": "stretches P–O antisymmetrically"}, {"frequency_cm-1": 1071, "symmetry": "B1g", "relative_intensity": null, "raman_active": true, "kinetic_energy": "O 56%, P 44%", "motion": "stretches P–O antisymmetrically"}, {"frequency_cm-1": 1076, "symmetry": "B3g", "relative_intensity": null, "raman_active": true, "kinetic_energy": "O 55%, P 45%", "motion": "stretches P–O antisymmetrically"}, {"frequency_cm-1": 1083, "symmetry": "B3g", "relative_intensity": null, "raman_active": true, "kinetic_energy": "O 56%, P 44%", "motion": "stretches P–O antisymmetrically"}, {"frequency_cm-1": 1084, "symmetry": "Au", "relative_intensity": null, "raman_active": false, "kinetic_energy": "O 56%, P 44%", "motion": "stretches P–O antisymmetrically"}, {"frequency_cm-1": 1084, "symmetry": "B2u (∥ b)", "relative_intensity": 100, "raman_active": false, "kinetic_energy": "O 55%, P 45%", "motion": "stretches P–O antisymmetrically"}, {"frequency_cm-1": 1085, "symmetry": "B1g", "relative_intensity": null, "raman_active": true, "kinetic_energy": "O 55%, P 45%", "motion": "stretches P–O antisymmetrically"}, {"frequency_cm-1": 1093, "symmetry": "Ag", "relative_intensity": null, "raman_active": true, "kinetic_energy": "O 56%, P 44%", "motion": "stretches P–O antisymmetrically"}, {"frequency_cm-1": 1101, "symmetry": "B2g", "relative_intensity": null, "raman_active": true, "kinetic_energy": "O 58%, P 42%", "motion": "stretches P–O antisymmetrically"}, {"frequency_cm-1": 1101, "symmetry": "B1u (∥ c)", "relative_intensity": 54, "raman_active": false, "kinetic_energy": "O 55%, P 45%", "motion": "stretches P–O antisymmetrically"}, {"frequency_cm-1": 1116, "symmetry": "B3u (∥ a)", "relative_intensity": 50, "raman_active": false, "kinetic_energy": "O 58%, P 42%", "motion": "stretches P–O antisymmetrically"}, {"frequency_cm-1": 1117, "symmetry": "Ag", "relative_intensity": null, "raman_active": true, "kinetic_energy": "O 57%, P 43%", "motion": "stretches P–O antisymmetrically"}, {"frequency_cm-1": 1148, "symmetry": "B3u (∥ a)", "relative_intensity": 6, "raman_active": false, "kinetic_energy": "O 56%, P 44%", "motion": "stretches P–O antisymmetrically"}, {"frequency_cm-1": 1153, "symmetry": "B1u (∥ c)", "relative_intensity": 2, "raman_active": false, "kinetic_energy": "O 57%, P 43%", "motion": "stretches P–O antisymmetrically"}, {"frequency_cm-1": 1159, "symmetry": "B2g", "relative_intensity": null, "raman_active": true, "kinetic_energy": "O 56%, P 44%", "motion": "stretches P–O antisymmetrically"}]}, "ground_state": {"method": "r²SCAN", "program": "dft", "energy_above_hull_meV_per_atom": 0, "magnetic_order": "none"}, "notes_on_the_results": {"notes": ["The Born charges, as means over directions and each element's atoms, are 2.68 for Ba, 3.34 for P and −1.72 for O. A line's dipole needn't follow from the mean Born charges, since their principal values run from −3.43 to −0.83 for O.", "The remaining notes are on the crystal's structure and ground state.", "Learned potentials relaxed some other structures of this formula and put them higher, and DFT didn't calculate them, so one may still be lower."]}, "run_times": {"this_property": ["r²SCAN DFPT Γ-point phonons, permittivity and Born charges with their ground state (44 atoms, 16 k-points, further k-points of its own for the field's response): 2.5 min on 16 vCPUs (AMD EPYC)."]}}